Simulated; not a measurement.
{"title": "On bare Cr₂O₃(01-12), one Cr atom takes 2 acac", "sort": "removal by an acid", "process": "A model of a step in thermal atomic layer etching. Materials and reagents are varied systematically, so this pair needn't be a known or workable etch.", "surface": "bare Cr₂O₃(01-12). The reacting atom is one of the top Cr atoms, chosen for its low coordination. It starts with 5 O as neighbours.", "notation": "Each energy is that of its equation's right side less the left, so it's negative where energy is released. What isn't in square brackets is a gas. acac is acetylacetonate.", "series": [{"series": "On oxides, a metal atom takes 2 acac", "what_changes": "the surface", "here": "bare Cr₂O₃(01-12)"}, {"series": "On bare Cr₂O₃(01-12), one Cr atom takes 2 of an anionic ligand", "what_changes": "the ligand", "here": "acac"}, {"series": "On bare Cr₂O₃(01-12), one Cr atom takes one acac after another", "what_changes": "their number", "here": 2}], "method": {"slab": "The slab was cut from the crystal, at r²SCAN+rVV10's lattice, as a stoichiometric and nonpolar one whose ending the learned potential PET-MAD chose. Both its sides were relaxed in r²SCAN+rVV10 before its lowest atoms were held. Its ions start in high spin, in an antiferromagnetic order. The searches for lower electronic states keep that order, and no Hubbard U is used. For this record DFT relaxed all but the 40 held atoms of the slab's 150 (Cr₆₀O₉₀), in a periodic cell of 11.22 by 11.79 Å at 86° (1.32 nm²) that is 30 Å high.", "dft": "Plane-wave PAW DFT in our DFT code, with a cutoff of 570 eV (around which the plane waves fade out), the Γ point alone, Gaussian smearing of 0.02 eV and a dipole correction. Each gas is one molecule in a box, at the same cutoff. Structures were converged on r²SCAN+rVV10's own forces, to 0.03 eV/Å unless a doubt says otherwise, by our optimiser, in which a learned potential only chooses the next point. Each energy is then a single point with a search for lower electronic states, magnetic ones included. The values in HSE06-D3(BJ), rev-vdW-DF2, RPBE and ωB97M-V are such single points on r²SCAN+rVV10's structures, and not those methods' own minima or saddles. RPBE has no dispersion term, so can put a state that dispersion binds, as it does a large adsorbed molecule, far too high.", "search": "Each changed surface was searched with the potential PET-MAD-S 1.6, learned from r²SCAN without spin, with D3(BJ) added, in 432 relaxations from random starts, short hot dynamics, ligands placed anew, hops of anions and hops of protons. That potential was shown Ga in place of Cr. The lowest forms were then annealed and ranked again by a second learned potential, for further starts. Only forms in which every ligand is whole and bonded to the reacting atom, and no other metal atom has moved by over 1.6 Å, were counted. Those counts include a deeper search, from new starts and with more moves of anions, for the surface with 1 acac on its Cr atom and 1 H on its O atoms and the surface with 2 acac on its Cr atom and 2 H on its O atoms. More starts were then made from these states' forms and their relatives' (with other ligands, or more or fewer, on this slab or a like one), and most were first relaxed and ranked with a second learned potential. Such a start led DFT to the given form of [the surface with 2 acac on its Cr atom and 2 H on its O atoms]. This record's counts and times leave out that ranking, and the starts that weren't kept. Molecules' shapes and spins were searched with the learned potential OrbMol-v2. DFT relaxed the lowest one or few of each, and its own lowest is given. A lower form may exist."}, "known_errors": ["This sort missed our check against whether acetylacetone etches oxide powders continuously, a little or not at all, which tests only an order. Over 9 cases, the energy of an atom's whole removal from one flat face in r²SCAN+rVV10 put 7 of 20 like pairs (35%) in the measured order, where the mark was 75% and chance gives 50%. So these energies alone don't tell which oxides an acid etches. No other acid was tested. Split afterwards, 4 of 6 pairs of one valence were right, but only 3 of the other 14. The likely reason is that these energies lack the entropy of the gas that is used up, and so favour a metal that takes more ligands.", "A search with twice the effort and another seed led DFT to a form of one of the changed surfaces over 0.1 eV lower in 11 of 46 repeated cases (by up to 1.33 eV). Those repeats were made without any deeper search. On halides, slabs with 1.5 to 2.1 times the atoms changed 12 cases' energies by 0.076 eV on average (2.1% of their mean size), and by at most 0.22. VASP, on the same structures and where it found the same total moments, changed 26 cases' energies by 0.035 eV on average (1.3% of their mean size), and by at most 0.18. A finer k-mesh changed 24 cases' energies by 0.007 eV on average (0.2% of their mean size), and by at most 0.08.", "With two or more ligands on the atom, one search alone can miss a far lower form. ", "Molecules and crystals passed our check of the changes between like cases, against measured or tabulated enthalpies, which include the vibrations that these energies lack. r²SCAN+rVV10's mean errors, with their shares of the enthalpies' mean size, were 0.17 eV (5%) for 19 sublimations of halides, 0.10 eV (9%) for 13 gaseous dimers and adducts, 0.31 eV (33%) for 9 gas reactions that each exchange two to four F for Cl (half of it from InF₃ alone) and 0.33 eV (35%) for 4 reactions that form gaseous acetylacetonates. In the first two groups its values mostly lie above the enthalpies. On r²SCAN+rVV10's structures the four shares were 4, 8, 50 and 52% in HSE06-D3(BJ); 11, 10, 39 and 46% in rev-vdW-DF2; 43, 42, 41 and 53% in RPBE; 4, 5, 35 and 24% in ωB97M-V.", "Energies are electronic ones, extrapolated to no smearing, with no zero-point, thermal or entropy terms and no spin–orbit coupling. They hold for this slab and coverage, and the slab's size wasn't varied for this case.", "These are differences between minima. No barrier was calculated, nor any decomposition of the ligands, and each gas is the one written molecule, though some would condense or form larger ones."], "doubts": ["Some of these results are doubtful; see the notes after them."], "values": [{"quantity": "energy to take up the last ligand from its acid", "definition": "[the surface with 1 acac on its Cr atom and 1 H on its O atoms] + Hacac → [the surface with 2 acac on its Cr atom and 2 H on its O atoms]", "eV": {"r²SCAN+rVV10": -2.06, "HSE06-D3(BJ)": -1.79, "rev-vdW-DF2": -1.69}}], "notes": ["In the search for the surface with 2 acac on its Cr atom and 2 H on its O atoms, the learned potential met a form 0.70 eV below the given one, in which a ligand was no longer bonded to the reacting atom, and which DFT didn't calculate. That form was passed over, so the state may be metastable.", "With 2 acac, 1 of the surface's own O has changed site. That state's energy includes this, on which the methods can differ much."], "states": {"about": "All of these are r²SCAN+rVV10's, unless a key names another method. An atom's number is its place in the cell, and a bonded neighbour is any atom within about 1.3 times the sum of the covalent radii. Atoms' moments are Hirshfeld's. A slab's gap and edges are those of the whole thin slab at its k-points, surface states and underside included, so they aren't the material's own. The dipole is the whole cell's, and is positive where its positive end is on top. Numbers differ from state to state. Positions are those of the reacting atom, its ligands and their bonded neighbours, or of the atoms around a vacancy, with the vacuum along +z.", "each": [{"state": "the starting surface", "formula": "Cr₆₀O₉₀", "bonded_neighbours_Å": {"Cr60": "O133 1.88, O130 1.92, O131 1.94, O117 1.98, O127 2.04"}, "bonds_that_tie_it_to_the_surface_Å": {"Cr60": [1.88, 1.92, 1.94, 1.98, 2.04]}, "bader_charges_e": {"Cr60": 1.8}, "moments_muB": {"cell": 0.0, "Cr60": 2.66, "sizes on the other Cr": "2.56 to 2.66"}, "gap_eV": {"r²SCAN+rVV10": 1.7, "HSE06-D3(BJ)": 3.54}, "band_edges_from_the_vacuum_eV": {"r²SCAN+rVV10": {"highest_filled": -5.16, "lowest_empty": -3.45}, "HSE06-D3(BJ)": {"highest_filled": -6.39, "lowest_empty": -2.85}}, "dipole_e_Å": 0.0, "positions_Å": "Cr60 1.31 7.80 14.93; O117 2.99 8.68 14.37; O127 2.21 6.06 14.37; O130 0.54 7.76 13.18; O131 -0.12 6.57 15.38; O133 0.35 9.36 15.38"}, {"state": "the surface with 1 acac on its Cr atom and 1 H on its O atoms", "formula": "Cr₆₀C₅H₈O₉₂", "other_starts_relaxed_by_dft_lie_higher_by_eV": [0.39, 0.95], "bonded_neighbours_Å": {"Cr60": "O133 1.90, O157 1.93, O117 1.93, O130 2.01, O127 2.06, O131 2.07", "H165": "O131 0.98"}, "bonds_that_tie_it_to_the_surface_Å": {"Cr60": [1.9, 1.93, 2.01, 2.06, 2.07]}, "ligands'_bonds_to_metal_atoms_Å": ["acac: O151–Cr57 1.98, O157–Cr60 1.93"], "rise_from_its_starting_place_Å": 0.1, "bader_charges_e": {"Cr60": 1.87, "O151": -1.25, "O157": -1.24, "sum over the ligands": -0.67}, "moments_muB": {"cell": 0.0, "Cr60": 2.62, "sizes on the other Cr": "2.55 to 2.66"}, "gap_eV": {"r²SCAN+rVV10": 1.43, "HSE06-D3(BJ)": 3.16}, "dipole_e_Å": 0.3}, {"state": "the surface with 2 acac on its Cr atom and 2 H on its O atoms", "formula": "Cr₆₀C₁₀H₁₆O₉₄", "other_starts_relaxed_by_dft_lie_higher_by_eV": [0.35, 0.35, 0.46, 0.49], "bonded_neighbours_Å": {"Cr60": "O131 1.92, O127 1.93, O159 1.99, O117 2.00, O130 2.03, O167 2.30", "H151": "O133 0.99", "H152": "O133 1.00"}, "bonds_that_tie_it_to_the_surface_Å": {"Cr60": [1.92, 1.93, 2.0, 2.03]}, "ligands'_bonds_to_metal_atoms_Å": ["acac: O153–Cr57 1.93, O159–Cr60 1.99", "acac: O167–Cr33 2.22, O167–Cr34 2.33, O167–Cr60 2.30, O173–Cr33 1.98"], "rise_from_its_starting_place_Å": 0.17, "bader_charges_e": {"Cr60": 1.84, "O153": -1.21, "O159": -1.24, "O167": -1.26, "O173": -1.21, "sum over the ligands": -1.34}, "moments_muB": {"cell": 0.0, "Cr60": 2.67, "sizes on the other Cr": "2.55 to 2.66"}, "gap_eV": {"r²SCAN+rVV10": 1.18, "HSE06-D3(BJ)": 2.75}, "band_edges_from_the_vacuum_eV": {"r²SCAN+rVV10": {"highest_filled": -4.11, "lowest_empty": -2.92}, "HSE06-D3(BJ)": {"highest_filled": -5.29, "lowest_empty": -2.54}}, "dipole_e_Å": 0.73, "positions_Å": "Cr33 0.55 11.36 15.02; Cr34 -0.59 9.33 13.58; Cr35 -3.00 10.19 14.97; Cr57 2.37 4.18 15.03; Cr60 1.39 7.63 15.10; O117 2.95 8.66 14.39; O127 2.21 6.06 14.32; O130 0.55 7.77 13.26; O131 -0.11 6.46 15.36; O133 4.04 9.51 16.80; H151 3.43 8.76 17.01; H152 3.40 10.20 16.47; O153 2.01 4.92 16.77; C154 1.08 4.98 17.61; C155 0.10 3.85 17.74; C156 0.97 6.13 18.45; C157 1.52 7.36 18.12; C158 1.49 8.47 19.13; O159 2.04 7.68 16.98; H160 -0.14 3.64 18.78; H161 0.50 2.95 17.25; H162 -0.83 4.17 17.25; H163 0.40 6.05 19.36; H164 1.01 8.19 20.06; H165 1.00 9.35 18.70; H166 2.52 8.77 19.35; O167 0.05 9.35 15.83; C168 -1.00 9.30 16.63; C169 -1.53 8.01 17.20; C170 -1.70 10.43 17.07; C171 -1.14 11.74 17.24; C172 -1.85 12.66 18.18; O173 -0.04 12.09 16.76; H174 -2.57 7.88 16.84; H175 -0.90 7.16 16.99; H176 -1.62 8.11 18.28; H177 -2.55 10.21 17.71; H178 -1.47 13.67 18.08; H179 -2.92 12.63 17.96; H180 -1.72 12.30 19.21"}, {"state": "Hacac", "formula": "C₅H₈O₂", "bonded_neighbours_Å": {"H1": "O8 1.03"}, "bader_charges_e": {"H1": 0.65, "O8": -1.2}}]}, "notes_on_the_results": {"doubts": ["In the surface with 2 acac on its Cr atom and 2 H on its O atoms the ligands come within 2.8 Å of their periodic images, so its energy is that of a crowded layer."]}, "run_times": ["r²SCAN+rVV10 relaxation in our DFT code, with the learned potential PET-MAD choosing the steps, 9 runs (150 to 180 atoms): 322 to 953 s each on 16 vCPUs (AMD EPYC, AMD EPYC 9755).", "r²SCAN+rVV10 single point in our DFT code, with a search for lower electronic states, 9 runs (150 to 180 atoms): 132 to 367 s each on 16 vCPUs (AMD EPYC, AMD EPYC 9755).", "search for low forms with the learned potential PET-MAD and D3(BJ), 6 runs (152 to 180 atoms): 1,822 to 5,760 s each on 16 vCPUs (AMD EPYC, Intel Xeon).", "search for low forms with the learned potential PET-MAD and D3(BJ) (150 atoms): 2,952 s on 32 vCPUs (AMD EPYC).", "rev-vdW-DF2 single point in our DFT code, with a search for lower electronic states, 3 runs (150 to 180 atoms): 69 to 262 s each on 16 vCPUs (AMD EPYC, AMD EPYC 9755).", "RPBE single point in our DFT code, with a search for lower electronic states, 3 runs (150 to 180 atoms): 64 to 235 s each on 16 vCPUs (AMD EPYC, AMD EPYC 9755).", "HSE06-D3(BJ) single point in our DFT code, with a search for lower electronic states, 2 runs (150 to 165 atoms): 23 to 34 s each on one H200.", "ωB97M-V single point in our DFT code, with a search for lower electronic states, 2 runs (150 to 165 atoms): 69 to 80 s each on one H200.", "anneals by molecular dynamics, and relaxations with a learned potential, and not DFT, 2 runs (165 to 180 atoms): 116 to 130 s each on one shared H100.", "HSE06-D3(BJ) single point in our DFT code, with a search for lower electronic states (180 atoms): 37 s on one H100.", "search for a molecule's low forms with the learned potential OrbMol-v2 (15 atoms): 105 s on 8 vCPUs (AMD EPYC).", "r²SCAN+rVV10 relaxation of a molecule in our DFT code, with the learned potential OrbMol-v2 choosing the steps (15 atoms): 28 s on 16 vCPUs (AMD EPYC).", "r²SCAN+rVV10 single point of a molecule in our DFT code, with a search for lower electronic states (15 atoms): 48 s on 8 vCPUs (AMD EPYC).", "rev-vdW-DF2 single point of a molecule in our DFT code, with a search for lower electronic states (15 atoms): 30 s on 8 vCPUs (AMD EPYC).", "RPBE single point of a molecule in our DFT code, with a search for lower electronic states (15 atoms): 18 s on 8 vCPUs (AMD EPYC).", "HSE06-D3(BJ) single point of a molecule in our DFT code, with a search for lower electronic states (15 atoms): 13 s on one H200.", "ωB97M-V single point of a molecule in our DFT code, with a search for lower electronic states (15 atoms): 21 s on one H200."]}